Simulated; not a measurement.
{"formula": "Li2Mg3PaSe6", "space_group": "C2/m", "property": "magnetic ground state among collinear orders", "method": {"name": "r²SCAN", "program": "dft", "known_error": "On compounds of Ce, Yb and the actinides in our tests, it told rightly whether a magnet has a net moment or is an antiferromagnet in 29 of 41, and gave moments to 30 of 43 that have no magnetic order. Its competing phases and elements may have used any of our builds. Put on one zero, their energies agreed within 0.13 meV per atom in nine of ten, but about one magnetic run in fifty ended in another state."}, "notes": ["The moments are spins alone, and a site's is that within a sphere whose radius is about 0.4 of its atom's shortest bond.", "The values with spin–orbit coupling rest on a further run, with no atom moved and the spins started along c. All the others leave it out.", "Few compounds of Pa have been made, so a missing competing phase is likelier than usual.", "A partly filled 5f shell has several states in r²SCAN, and a calculation can end in one that is up to 0.1 eV per atom above the lowest, with another gap and another ranking of the magnetic orders.", "The moments on protactinium are the spins alone, without the orbital moment, which opposes the spin and is usually as large or larger. The real moments on protactinium, and their order, may be quite different, or they may vanish.", "r²SCAN puts the filled 5f levels of protactinium too high and the empty ones too low, so the real gap may be much wider than r²SCAN's.", "With spin–orbit coupling a gap in r²SCAN is usually too narrow, so it needn't be nearer the real one than the gap without."], "caution": "Some of these results are doubtful; see the notes after them.", "structure": {"cell": {"a": 6.828, "b": 11.817, "c": 6.856, "beta": 109.53}, "sites": [["Li", "4g", 0, 0.1668, 0], ["Mg", "2c", 0, 0, 0.5], ["Mg", "4h", 0, 0.3357, 0.5], ["Pa", "2b", 0, 0.5, 0], ["Se", "4i", 0.2489, 0, 0.2572], ["Se", "8j", 0.2455, 0.168, 0.7378]], "relaxed_in": "r²SCAN", "starting_structure": "a calculated one from the Alexandria database"}, "values": {"magnetic_order": "antiferromagnetic", "kind_of_order_is_decided_in_this_method": false, "net_moment_μB_per_formula_unit": 0.0, "site_moments_μB": {"Pa": [0.98, -0.98]}, "with_spin_orbit": {"sizes_of_spin_moments_μB": {"Pa": 0.91}}, "without_it_on_the_same_k_points": {"sizes_of_spin_moments_μB": {"Pa": 0.98}}, "list_of_orders": [{"order": "the ground state's order (spins opposed in none of the Pa–Pa pairs at 6.83 Å and all at 6.86 Å)", "energy_meV_per_magnetic_atom": -0.4}, {"order": "spins opposed in 2/3 of the Pa–Pa pairs at 6.83 Å and none at 6.86 Å", "energy_meV_per_magnetic_atom": -0.2}, {"order": "spins opposed in 2/3 of the Pa–Pa pairs at 6.83 Å and all at 6.86 Å", "energy_meV_per_magnetic_atom": 0.0}, {"order": "parallel spins", "energy_meV_per_magnetic_atom": 0}]}, "ground_state": {"method": "r²SCAN", "program": "dft", "energy_above_hull_meV_per_atom": 1}, "notes_on_the_results": {"notes": ["By their coarse meshes of k-points, the list's energies can be several meV off.", "The lowest orders that were compared lie within 1 meV per magnetic atom of each other, so in this method the crystal would order only below about 10 K, if at all, unless other pairs of spins couple more strongly.", "The magnetic order is undecided, since the lowest states are too close to rank with confidence. One of them has a net moment of 1.0 μB per formula unit, and the values are for another. Spins are parallel out to 6.83 Å, and opposed in all of the Pa–Pa pairs at 6.86 Å and in all at 7.90 Å. The spins form alternating (001) layers, 6.5 Å apart. With its spins parallel, the net moment is 1.00 μB per formula unit, which counts the spin outside the spheres too.", "This is the lowest state found from seven collinear starts. The list's distances and energies, per Pa, are from rougher runs with fewer k-points, on the structure relaxed from parallel spins. With the full k-points, and relaxed only where that promised a gain, this state lies 0.4 meV per Pa below parallel spins. Relaxing this order promised next to no gain, so its structure is the one to which the parallel start relaxed. The gap depends on the order: in r²SCAN and on the same k-points, another state, with a net moment of 1.0 μB per formula unit, has a gap that is 0.09 eV narrower. The list leaves out the state without moments, which lies at +585.", "The ground state's band edges weren't searched for again with spin–orbit coupling, so its gap with that may be too wide."]}}